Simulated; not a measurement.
{"formula": "IrAl2", "space_group": "Pnma", "property": "plasma frequency and Fermi velocity", "method": {"name": "r²SCAN", "program": "Our DFT code and BoltzTraP2 26.3.1", "known_error": "In our tests on 28 metals, its plasma frequencies missed the measured ones by 13% in the median and were mostly too high, most of all in the magnets Fe and FeSn, at 1.7 and 2.6 times the measured."}, "notes": ["BoltzTraP2 interpolated the bands from 525 irreducible k-points. The sums over the Fermi surface are at 300 K, without spin–orbit coupling. The plasma frequency is Drude's, unscreened. All electrons are taken to have one mean free path λ, which isn't calculated. Correlations that make electrons heavier are left out."], "structure": {"cell": {"a": 5.657, "b": 3.881, "c": 8.061}, "sites": [["Ir", "4c", 0.2487, 0.25, 0.1632], ["Al", "4c", 0.3477, 0.25, 0.4699], ["Al", "4c", 0.4398, 0.25, 0.8499]], "relaxed_in": "r²SCAN", "starting_structure": "a calculated one from the Open Quantum Materials Database"}, "values": {"plasma_frequency_eV": 4.82, "rms_fermi_velocity_1e5_m_per_s": 7.74, "resistivity_times_mean_free_path_1e-16_ohm_m2": 16.8, "lowest_plasma_frequency_eV": 3.36, "highest_plasma_frequency_eV": 6.76, "resistivity_times_mean_free_path_along_best_axis_1e-16_ohm_m2": 9.1, "resistivity_times_mean_free_path_along_worst_axis_1e-16_ohm_m2": 29.5}, "ground_state": {"method": "r²SCAN", "program": "our DFT code", "energy_above_hull_meV_per_atom": 38, "magnetic_order": "none"}, "repeats": [{"of": "a sum over the Fermi surface", "report": ["Fermi surface at 300 K, on the structure that our DFT code relaxed, by BoltzTraP2 on VASP's bands in r²SCAN without spin–orbit coupling.", "The plasma frequency is 6.75 eV along b, 3.54 along c and 3.36 along a, with a root mean square of 4.81. The root-mean-square velocity is 7.73 × 10⁵ m/s. On its own k-mesh and at 300 K, this sum has 0.22 states per eV and atom at the Fermi level.", "With one mean free path for all electrons, the resistivity times that path is 9.10 × 10⁻¹⁶ Ω m² along b, 29.1 along c and 29.5 along a, with a harmonic mean of 16.8.", "Each run chooses its own uniform k-mesh, which here has 3,276 points, so part of any difference from another run may be the mesh's."], "run_times": {"this_calculation": ["BoltzTraP2, band interpolation and Boltzmann transport, 3 runs (12 atoms, 6 bands): from 6 s (84 irreducible k-points) to 9 s (525 irreducible k-points) on 4 vCPUs (AMD EPYC), summing to 23 s."]}}], "notes_on_the_results": {"notes": ["The plasma frequency is 6.76 eV along b, 3.55 along c and 3.36 along a, with a root mean square of 4.82. On their own k-mesh, these sums have 0.22 states per eV and atom at the Fermi level.", "The resistivity times λ is 9.10 × 10⁻¹⁶ Ω m² along b, 29.0 along c and 29.5 along a, with a harmonic mean of 16.8.", "The remaining notes are on the crystal's structure and ground state.", "The crystal lies 38 meV per atom above another structure of this formula, one built by analogy with a form of IrGa₂, in space group Cmcm."]}, "run_times": {"this_property": ["Our DFT code, r²SCAN single point with band energies, 5 runs (12 atoms, 240 k-points): from 7 s (bands at 84 k-points) to 14 s (bands at 320 k-points) on 16 vCPUs (AMD EPYC), summing to 49 s.", "BoltzTraP2, band interpolation and Boltzmann transport, 3 runs (12 atoms, 6 bands): from 7 s (84 irreducible k-points) to 9 s (525 irreducible k-points) on 4 vCPUs (AMD EPYC), summing to 23 s.", "Together these used 15 vCPU-minutes."]}}